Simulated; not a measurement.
{"formula": "La3AgGeS7", "space_group": "P6_3", "property": "Raman spectrum", "method": {"name": "harmonic modes at Γ, from force constants, Born charges and Raman tensors by perturbation theory in r²SCAN, with Placzek's formula for a powder's areas at 532 nm and 300 K, off resonance", "program": "The DFT code, with our own scripts for the modes, their symmetries and their areas", "known_error": "In our tests on 40 insulators, half of 110 measured Raman lines were met within 1.4%, and nine in ten within 7%; the line of largest area was the one that is measured strongest in 8 of 10 crystals (whose spectra we took from memory), and no efficiency was set against a measured one."}, "notes": ["Strongest means of largest area. Widths aren't calculated, and a narrow line may stand taller.", "Only a few kinds of bond are examined in naming a mode's motion, so it may also stretch others.", "Stability away from Γ wasn't calculated.", "The remaining notes are on the crystal's structure and ground state.", "r²SCAN puts Cu's and Ag's filled d levels too high, so such a compound's gap is typically 0.6 to 1.1 eV too narrow, and can close."], "caution": "Some of these results are doubtful; see the notes after them.", "structure": {"cell": {"a": 10.502, "c": 5.877}, "sites": [["Ag", "2a", 0, 0, 0], ["La", "6c", 0.1238, 0.359, 0.0424], ["Ge", "2b", "1/3", "2/3", 0.6284], ["S", "2b", "1/3", "2/3", 0.2566], ["S", "6c", 0.0908, 0.2646, 0.5275], ["S", "6c", 0.1114, 0.5892, 0.7787]], "relaxed_in": "r²SCAN", "starting_structure": "a calculated one from the Materials Project"}, "values": {"lines_allowed_by_symmetry": 34, "strongest_line_cm-1": 360, "strongest_line_percent_of_area": 40, "strongest_line_efficiency_1e-9_per_cm_per_sr": 1100, "total_efficiency_1e-9_per_cm_per_sr": 2800, "lines": [{"frequency_cm-1": 35, "symmetry": "A", "area_percent_of_strongest": null, "kinetic_energy_and_motion": "Ag 84%"}, {"frequency_cm-1": 54, "symmetry": "A", "area_percent_of_strongest": "<1", "kinetic_energy_and_motion": "La 83%"}, {"frequency_cm-1": 74, "symmetry": "E1", "area_percent_of_strongest": 1, "kinetic_energy_and_motion": "La 83%"}, {"frequency_cm-1": 77, "symmetry": "E2", "area_percent_of_strongest": 2, "kinetic_energy_and_motion": "La 46%, Ag 33%, S 16%"}, {"frequency_cm-1": 85, "symmetry": "E2", "area_percent_of_strongest": "<1", "kinetic_energy_and_motion": "La 56%, S 18%"}, {"frequency_cm-1": 88, "symmetry": "E1", "area_percent_of_strongest": "<1", "kinetic_energy_and_motion": "Ag 45%, La 39%"}, {"frequency_cm-1": 92, "symmetry": "E2", "area_percent_of_strongest": "<1", "kinetic_energy_and_motion": "La 55%, Ag 31%"}, {"frequency_cm-1": 102, "symmetry": "E2", "area_percent_of_strongest": "<1", "kinetic_energy_and_motion": "La 78%"}, {"frequency_cm-1": 106, "symmetry": "E1", "area_percent_of_strongest": 3, "kinetic_energy_and_motion": "La 37%, S 28%, Ge 28%"}, {"frequency_cm-1": 118, "symmetry": "A", "area_percent_of_strongest": 8, "kinetic_energy_and_motion": "S 47%, Ge 30%, La 22%; shifts GeS₄ groups"}, {"frequency_cm-1": 122, "symmetry": "E2", "area_percent_of_strongest": 2, "kinetic_energy_and_motion": "La 48%, Ge 26%, S 23%"}, {"frequency_cm-1": 124, "symmetry": "E1", "area_percent_of_strongest": 4, "kinetic_energy_and_motion": "La 59%, S 17%"}, {"frequency_cm-1": 149, "symmetry": "A", "area_percent_of_strongest": 5, "kinetic_energy_and_motion": "La 83%, S 17%"}, {"frequency_cm-1": 162, "symmetry": "A", "area_percent_of_strongest": 4, "kinetic_energy_and_motion": "S 70%, La 27%"}, {"frequency_cm-1": 163, "symmetry": "E1", "area_percent_of_strongest": 16, "kinetic_energy_and_motion": "S 90%"}, {"frequency_cm-1": 164, "symmetry": "E2", "area_percent_of_strongest": 4, "kinetic_energy_and_motion": "S 95%; turns GeS₄ groups"}, {"frequency_cm-1": 178, "symmetry": "E1", "area_percent_of_strongest": 14, "kinetic_energy_and_motion": "S 88%"}, {"frequency_cm-1": 186, "symmetry": "A", "area_percent_of_strongest": 3, "kinetic_energy_and_motion": "S 81%, La 18%"}, {"frequency_cm-1": 195, "symmetry": "E2", "area_percent_of_strongest": 3, "kinetic_energy_and_motion": "S 94%"}, {"frequency_cm-1": 197, "symmetry": "E1", "area_percent_of_strongest": 23, "kinetic_energy_and_motion": "S 93%; bends GeS₄ groups"}, {"frequency_cm-1": 205, "symmetry": "A", "area_percent_of_strongest": "<1", "kinetic_energy_and_motion": "S 87%"}, {"frequency_cm-1": 206, "symmetry": "E2", "area_percent_of_strongest": 2, "kinetic_energy_and_motion": "S 94%"}, {"frequency_cm-1": 207, "symmetry": "E1", "area_percent_of_strongest": 4, "kinetic_energy_and_motion": "S 84%"}, {"frequency_cm-1": 219, "symmetry": "E2", "area_percent_of_strongest": 1, "kinetic_energy_and_motion": "S 97%"}, {"frequency_cm-1": 246, "symmetry": "A", "area_percent_of_strongest": 4, "kinetic_energy_and_motion": "S 86%; bends GeS₄ groups"}, {"frequency_cm-1": 253, "symmetry": "E2", "area_percent_of_strongest": 4, "kinetic_energy_and_motion": "S 87%"}, {"frequency_cm-1": 271, "symmetry": "E1", "area_percent_of_strongest": 4, "kinetic_energy_and_motion": "S 91%"}, {"frequency_cm-1": 282, "symmetry": "A", "area_percent_of_strongest": 3, "kinetic_energy_and_motion": "S 97%; stretches Ag–S"}, {"frequency_cm-1": 292, "symmetry": "E2", "area_percent_of_strongest": 12, "kinetic_energy_and_motion": "S 89%; stretches Ag–S"}, {"frequency_cm-1": 293, "symmetry": "E1", "area_percent_of_strongest": 2, "kinetic_energy_and_motion": "S 89%; stretches Ag–S"}, {"frequency_cm-1": 360, "symmetry": "A", "area_percent_of_strongest": 100, "kinetic_energy_and_motion": "S 99%; stretches Ge–S symmetrically"}, {"frequency_cm-1": 367, "symmetry": "E1", "area_percent_of_strongest": 2, "kinetic_energy_and_motion": "S 70%, Ge 30%; stretches Ge–S antisymmetrically"}, {"frequency_cm-1": 380, "symmetry": "E2", "area_percent_of_strongest": 6, "kinetic_energy_and_motion": "S 68%, Ge 31%; stretches Ge–S antisymmetrically"}, {"frequency_cm-1": 417, "symmetry": "A", "area_percent_of_strongest": 7, "kinetic_energy_and_motion": "S 72%, Ge 28%; stretches Ge–S antisymmetrically"}], "optical_modes_by_where_symmetry_allows_them": {"Raman": "12E2", "Raman and infrared": "11A + 11E1", "neither Raman nor infrared": "12B"}, "mean_electronic_permittivity": 6.7}, "ground_state": {"method": "r²SCAN", "program": "dft", "energy_above_hull_meV_per_atom": 0, "magnetic_order": "none"}, "notes_on_the_results": {"notes": ["Its lines under 50 cm⁻¹ aren't counted among the strongest, in the shares or in the efficiencies. They lie close to the laser's own line, and their areas go nearly as the inverse square of an unsure frequency. As calculated, and in percent of the strongest line above 50 cm⁻¹, the area is under 1 at 35 cm⁻¹.", "In the vibration at 360 cm⁻¹, with the largest move of an atom taken as 0.1 Å, the first-order changes of length include +0.06 to +0.10 Å for Ge–S (2.18 to 2.23 Å long, and changing most at 2.23) and −0.06 to +0.01 Å for La–S (2.93 to 3.15 Å long, and changing most at 3.11).", "For the three strongest lines above 50 cm⁻¹, the sites with at least 15% of the kinetic energy are: S3 (84%) in the A line at 360 cm⁻¹; S3 (44%), S2 (33%) and S1 (16%) in the E1 line at 197 cm⁻¹; S2 (40%), S1 (32%) and S3 (19%) in the E1 line at 163 cm⁻¹. An element's sites are numbered in the structure's order.", "With a least direct gap of only 2.45 eV in r²SCAN, the Raman strengths are rough, and in our test a gap of 1.2 eV gave ZnO the wrong strongest line. They grow fast as a gap narrows, so any error in the gap shows in them, and a laser of 2.33 eV that is near the real gap, or above it, gives other strengths, by resonance.", "Polar modes are given at their transverse frequencies, with only the Raman area that is scattered within about 15 cm⁻¹ of those. Their longitudinal and oblique waves scatter at other frequencies, up to 430 cm⁻¹, and are left out of the lines, the total and the shares."]}, "run_times": {"this_property": ["r²SCAN DFPT Γ-point phonons, permittivity and Born charges with their ground state (24 atoms, 45 k-points, further k-points of its own for the field's response): 3.4 min on 16 vCPUs (AMD EPYC).", "r²SCAN DFPT Raman tensors and χ⁽²⁾ with their ground state (24 atoms, 36 k-points, further k-points of its own for the field's response): 5.1 min on 16 vCPUs (AMD EPYC).", "Together these used 2.3 vCPU-hours."]}}